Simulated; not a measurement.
{"material": "amorphous SiO₂/largely crystalline HfO₂ with an oxide layer of 50% Al and 50% In", "family": "dipole layers between amorphous silica and largely crystalline hafnia", "design": {"dopant": "Al", "codopant": "In", "share": 50}, "added_cations_1e14_per_cm2": {"Al": 3.63, "In": 3.63}, "method": "Learned potentials made this structure. NEP89 quenched the two films, and PET-MAD relaxed them, and then, with every mass set to 25 u, melted the middle of the stack at 5000 K, held it at 3200 K for 4.5 ps, cooled it to 1400 K in 9 ps and then to 100 K, and relaxed it. r²SCAN at 500 eV (PAW, Γ point, dipole correction) then relaxed it for up to 12 steps, towards 0.12 eV/Å. Atoms tagged 0 stayed where the potentials put them, and those tagged 2 moved as one body. The undoped stacks' and crystalline oxides' values were calculated beforehand in the DFT code, with the same PAW files. A threshold shift is the vacuum step of a blank, which is the same stack with a layer of HfO₂, less this stack's.", "check_against_measurements": "This method missed its check: for six elements, differences between mean shifts were 0.32 V off, where 0.25 was allowed and predicting no change gives 0.44. That supports a large change's direction, and not its size. The other quantities are unchecked. Measured with Al alone, in other stacks: +40 mV for each 10¹⁴/cm² (Suarez-Segovia et al., IEEE Electron Device Letters), and +0.12 V for 0.56 nm of its oxide (Zheng et al., IEEE Transactions on Electron Devices, 2022). No measured shift was compared for In.", "limits": "There is no silicon channel, gate metal or fixed charge, and the layer was put at the interface by hand. The potentials have no explicit long-range electrostatics. PET-MAD's energies favour large dipoles more than r²SCAN's do, so it probably exaggerates differences between layers. The slab's free faces can set its gap. The melt's height is fixed by an assumed volume for each oxide, which the added thickness mostly repeats.", "note": "This is one small glass. Its step scatters from glass to glass by 0.6 to 1.2 V, depending on the layer, so only the mean of many is a prediction. A state's shares are as the DFT code divides it among the atoms, and another division would give other shares.", "zero_of_the_shifts": "The blank only adds HfO₂ to HfO₂, which should shift nothing, yet its vacuum step lies 0.26 ± 0.05 V from that of the stack with no layer, for an unknown cause. So the zero of these shifts is unsure by about that much, and those from the blank were mostly more negative than the measured ones.", "threshold_shift_of_all_cells_V": {"mean": 0.037, "standard_error": 0.075, "cells": 128, "mean_from_the_stack_with_no_layer": 0.302}, "r2SCAN": {"vacuum_step_hafnia_less_silica_eV": -1.436, "slab_gap_eV": 3.654, "highest_filled_state_shares": {"O": 0.96, "Si": 0.0, "Hf": 0.02, "Al": 0.01, "In": 0.01}, "lowest_empty_state_shares": {"O": 0.56, "Si": 0.03, "Hf": 0.07, "Al": 0.01, "In": 0.32}, "threshold_shift_V": 0.429, "largest_force_left_eV_per_angstrom": 0.109, "dopants": {"Al": {"effective_coordination_number": 4.1, "oxygen_bond_angstrom": 1.789, "share_of_its_oxygens_on_Si": 0.19, "share_of_its_oxygens_on_Hf": 0.75}, "In": {"effective_coordination_number": 4.86, "oxygen_bond_angstrom": 2.13, "share_of_its_oxygens_on_Si": 0.33, "share_of_its_oxygens_on_Hf": 0.67}}, "Si_O_Si_bridges": 41, "oxygens_on_one_Si": 14, "O_O_bonds": 0}, "structure_from_the_learned_potentials": {"cell_angstrom": [10.5, 10.5, 29.0], "elements": "O Si O Si O O O O O O Si O Si O O O O Si O Si O O O Si O O Si O O O O Si Si Si O O Si O Si O O O O O O O Si Si Si O Si O Si Si O Si O O O O Si O Si Si O O O O O O Si O O Hf O O Hf Hf Hf Hf O Hf O O Hf O Hf Hf Hf Hf O Hf O O O Hf O O Hf Hf O O O O O O O O O O O Hf Hf O O O O O Hf O Hf Hf O Hf Hf O O O Hf O O O O O O O Hf O O O O O O O O O O Al Al O O In Al O In O O O In In O Al O O", "tags": "01110011101001001010010001100110000011100011000111010000011110111111101121121222211212222111122112211222212212121121222121121112222112111112121111111111111111111111", "positions_angstrom": [[3.092, 1.121, 7.694], [9.524, 9.776, 10.477], [5.334, 5.864, 9.852], [7.015, 8.574, 11.281], [2.183, 6.984, 5.902], [3.866, 6.94, 7.943], [2.022, 2.086, 9.825], [9.755, 8.578, 9.377], [2.868, 0.399, 11.641], [9.058, 6.115, 8.612], [1.933, 9.778, 10.943], [5.565, 9.463, 7.535], [1.804, 0.98, 8.659], [0.34, 6.566, 10.719], [3.583, 2.873, 5.88], [0.832, 9.074, 6.541], [6.782, 2.058, 10.032], [8.568, 6.41, 7.101], [1.981, 10.003, 9.343], [7.041, 9.083, 8.097], [3.903, 4.361, 8.177], [0.376, 10.039, 11.323], [1.005, 6.893, 8.214], [4.42, 4.039, 6.662], [9.868, 6.897, 6.212], [9.836, 6.496, 14.583], [3.505, 5.748, 13.508], [9.535, 0.22, 5.533], [8.294, 2.97, 8.162], [10.193, 3.928, 13.769], [6.054, 9.361, 12.296], [8.001, 0.454, 6.066], [0.483, 0.132, 6.268], [3.167, 1.306, 6.089], [6.786, 10.088, 5.328], [8.024, 4.979, 6.479], [1.891, 6.685, 11.198], [6.951, 6.955, 11.531], [9.759, 4.948, 15.044], [7.524, 7.674, 7.343], [7.779, 2.079, 5.887], [0.487, 0.898, 7.714], [6.851, 8.887, 9.684], [0.484, 4.587, 16.081], [7.997, 10.326, 7.595], [5.934, 3.531, 6.869], [3.774, 6.914, 6.299], [6.076, 2.654, 11.359], [2.917, 1.986, 11.211], [3.57, 6.881, 14.658], [7.532, 3.424, 6.811], [2.907, 8.108, 16.816], [3.947, 5.738, 9.05], [5.308, 9.598, 5.938], [4.627, 8.132, 5.587], [0.841, 7.464, 6.69], [4.285, 0.281, 5.521], [6.457, 4.242, 11.546], [6.82, 1.989, 12.672], [9.008, 0.669, 9.822], [8.361, 2.192, 9.627], [4.343, 5.45, 5.835], [10.256, 7.015, 9.271], [5.884, 5.745, 11.364], [4.497, 2.394, 11.164], [2.346, 8.252, 11.31], [2.085, 6.099, 12.715], [2.784, 5.832, 10.166], [8.511, 9.167, 11.598], [1.712, 0.873, 5.456], [10.369, 0.333, 14.394], [2.246, 3.013, 12.227], [3.713, 3.143, 21.666], [4.533, 6.666, 16.876], [2.963, 5.301, 16.962], [8.914, 8.39, 23.62], [1.254, 8.57, 18.2], [10.211, 3.138, 23.248], [2.299, 8.391, 22.147], [4.963, 3.139, 23.25], [6.434, 10.139, 21.858], [3.731, 2.999, 19.56], [5.161, 1.45, 20.011], [8.963, 6.638, 21.662], [8.917, 9.9, 19.454], [8.914, 1.392, 23.62], [10.21, 6.638, 23.248], [10.212, 10.138, 23.249], [7.548, 1.389, 22.144], [2.007, 8.181, 14.998], [2.578, 10.407, 17.838], [6.431, 1.435, 18.43], [6.074, 0.304, 15.591], [8.963, 10.138, 21.663], [3.665, 8.392, 23.623], [1.6, 3.069, 14.069], [0.731, 1.366, 13.507], [3.664, 4.896, 23.624], [2.298, 4.892, 22.148], [1.238, 4.77, 17.997], [4.918, 2.723, 17.878], [0.855, 4.889, 23.67], [3.664, 1.392, 23.623], [8.914, 4.89, 23.621], [1.186, 6.641, 21.859], [8.868, 0.787, 13.845], [8.964, 3.139, 21.662], [6.107, 8.388, 23.668], [10.01, 5.116, 19.126], [6.436, 3.138, 21.859], [2.358, 3.04, 18.081], [4.962, 10.138, 23.249], [1.135, 1.395, 17.477], [7.746, 6.197, 17.666], [6.106, 1.389, 23.671], [3.353, 4.305, 14.228], [1.185, 3.139, 21.861], [1.185, 10.141, 21.86], [7.549, 4.889, 22.145], [7.967, 1.4, 19.9], [2.298, 1.39, 22.148], [8.541, 6.597, 19.389], [0.219, 10.446, 18.694], [7.548, 8.39, 22.145], [3.791, 10.325, 19.575], [2.77, 4.826, 19.998], [5.603, 4.967, 16.315], [3.713, 10.14, 21.664], [4.962, 6.638, 23.248], [6.434, 6.638, 21.858], [3.714, 6.642, 21.664], [7.646, 4.867, 20.098], [1.662, 6.655, 18.72], [0.856, 8.389, 23.672], [10.423, 2.734, 18.345], [2.568, 1.389, 20.033], [8.898, 3.366, 19.462], [5.171, 10.307, 18.123], [7.544, 3.201, 17.92], [0.856, 1.388, 23.672], [9.927, 8.117, 19.035], [6.106, 4.888, 23.67], [4.621, 6.723, 18.796], [2.72, 8.522, 19.948], [8.313, 4.458, 15.49], [2.44, 2.19, 15.681], [2.882, 9.819, 14.717], [9.594, 8.116, 15.154], [6.971, 9.439, 16.456], [4.712, 5.91, 12.47], [7.647, 8.391, 20.043], [6.907, 0.051, 13.696], [7.27, 4.702, 16.863], [7.747, 10.286, 17.834], [3.925, 3.603, 16.256], [9.143, 3.052, 10.758], [5.642, 8.295, 16.412], [0.162, 9.22, 14.151], [8.981, 2.554, 12.705], [4.183, 9.954, 16.274], [0.066, 0.722, 15.949], [3.19, 6.63, 19.755], [8.106, 8.949, 15.243], [0.403, 8.163, 16.395]]}, "structure_after_r2SCAN": {"cell_angstrom": [10.5, 10.5, 29.0], "elements": "O Si O Si O O O O O O Si O Si O O O O Si O Si O O O Si O O Si O O O O Si Si Si O O Si O Si O O O O O O O Si Si Si O Si O Si Si O Si O O O O Si O Si Si O O O O O O Si O O Hf O O Hf Hf Hf Hf O Hf O O Hf O Hf Hf Hf Hf O Hf O O O Hf O O Hf Hf O O O O O O O O O O O Hf Hf O O O O O Hf O Hf Hf O Hf Hf O O O Hf O O O O O O O Hf O O O O O O O O O O Al Al O O In Al O In O O O In In O Al O O", "tags": "01110011101001001010010001100110000011100011000111010000011110111111101121121222211212222111122112211222212212121121222121121112222112111112121111111111111111111111", "positions_angstrom": [[3.092, 1.121, 7.694], [9.481, 9.789, 10.473], [5.309, 5.878, 9.88], [6.983, 8.577, 11.275], [2.183, 6.984, 5.902], [3.866, 6.94, 7.943], [1.952, 2.107, 9.804], [9.731, 8.607, 9.35], [2.808, 0.448, 11.646], [9.058, 6.115, 8.612], [1.904, 9.802, 10.94], [5.565, 9.463, 7.535], [1.804, 0.98, 8.659], [0.297, 6.603, 10.701], [3.583, 2.873, 5.88], [0.832, 9.074, 6.541], [6.711, 2.117, 9.999], [8.568, 6.41, 7.101], [1.995, 10.011, 9.342], [7.041, 9.083, 8.097], [3.903, 4.361, 8.177], [0.344, 10.05, 11.3], [1.005, 6.893, 8.214], [4.42, 4.039, 6.662], [9.868, 6.897, 6.212], [9.518, 6.617, 14.465], [3.383, 5.839, 13.493], [9.535, 0.22, 5.533], [8.294, 2.97, 8.162], [9.965, 4.047, 13.73], [5.975, 9.376, 12.228], [8.001, 0.454, 6.066], [0.483, 0.132, 6.268], [3.167, 1.306, 6.089], [6.786, 10.088, 5.328], [8.024, 4.979, 6.479], [1.849, 6.714, 11.153], [6.91, 6.966, 11.568], [9.474, 5.082, 14.966], [7.524, 7.674, 7.343], [7.779, 2.079, 5.887], [0.487, 0.898, 7.714], [6.842, 8.865, 9.674], [0.171, 4.804, 16.049], [7.997, 10.326, 7.595], [5.934, 3.531, 6.869], [3.774, 6.914, 6.299], [5.968, 2.699, 11.314], [2.834, 2.027, 11.19], [3.36, 7.004, 14.613], [7.532, 3.424, 6.811], [2.627, 8.274, 16.758], [3.947, 5.738, 9.05], [5.308, 9.598, 5.938], [4.627, 8.132, 5.587], [0.841, 7.464, 6.69], [4.285, 0.281, 5.521], [6.379, 4.27, 11.583], [6.638, 2.002, 12.634], [8.931, 0.684, 9.85], [8.305, 2.214, 9.633], [4.343, 5.45, 5.835], [10.236, 7.045, 9.25], [5.824, 5.777, 11.406], [4.393, 2.477, 11.084], [2.318, 8.274, 11.305], [1.98, 6.108, 12.66], [2.759, 5.856, 10.142], [8.479, 9.158, 11.593], [1.712, 0.873, 5.456], [10.155, 0.432, 14.353], [2.151, 3.047, 12.198], [3.362, 3.346, 21.582], [4.267, 6.835, 16.843], [2.666, 5.495, 16.93], [8.562, 8.593, 23.537], [0.932, 8.746, 18.111], [9.859, 3.342, 23.165], [1.948, 8.594, 22.064], [4.611, 3.342, 23.166], [6.083, 10.342, 21.775], [3.399, 3.194, 19.488], [4.825, 1.646, 19.943], [8.612, 6.841, 21.579], [8.603, 10.087, 19.382], [8.562, 1.595, 23.537], [9.859, 6.841, 23.165], [9.86, 10.341, 23.166], [7.196, 1.592, 22.061], [1.767, 8.295, 14.936], [2.278, 10.596, 17.744], [6.109, 1.613, 18.361], [5.814, 0.442, 15.52], [8.611, 10.341, 21.58], [3.313, 8.595, 23.54], [1.38, 3.198, 13.976], [0.482, 1.496, 13.46], [3.313, 5.099, 23.541], [1.947, 5.095, 22.065], [0.92, 4.979, 17.95], [4.581, 2.878, 17.805], [0.503, 5.092, 23.587], [3.313, 1.595, 23.539], [8.563, 5.094, 23.538], [0.834, 6.844, 21.776], [8.652, 0.861, 13.821], [8.613, 3.342, 21.578], [5.756, 8.591, 23.585], [9.679, 5.299, 19.076], [6.084, 3.342, 21.776], [2.025, 3.239, 18.022], [4.61, 10.341, 23.166], [0.821, 1.578, 17.44], [7.471, 6.375, 17.544], [5.755, 1.592, 23.588], [3.18, 4.398, 14.202], [0.834, 3.342, 21.778], [0.834, 10.344, 21.777], [7.197, 5.092, 22.061], [7.624, 1.593, 19.829], [1.946, 1.594, 22.065], [8.21, 6.791, 19.292], [-0.076, 10.624, 18.662], [7.196, 8.593, 22.062], [3.458, 10.526, 19.498], [2.432, 5.025, 19.92], [5.312, 5.144, 16.258], [3.362, 10.343, 21.581], [4.61, 6.841, 23.165], [6.083, 6.842, 21.774], [3.363, 6.845, 21.581], [7.297, 5.073, 20.01], [1.329, 6.856, 18.677], [0.505, 8.592, 23.589], [10.072, 2.904, 18.274], [2.223, 1.587, 19.944], [8.558, 3.563, 19.387], [4.86, 10.483, 18.067], [7.21, 3.393, 17.845], [0.505, 1.592, 23.589], [9.583, 8.309, 18.91], [5.755, 5.091, 23.587], [4.322, 6.906, 18.763], [2.39, 8.722, 19.864], [8.026, 4.569, 15.397], [2.108, 2.362, 15.638], [2.632, 9.93, 14.623], [9.33, 8.228, 15.067], [6.692, 9.586, 16.406], [4.636, 5.969, 12.498], [7.322, 8.586, 19.96], [6.713, 0.089, 13.666], [6.982, 4.871, 16.764], [7.444, 10.472, 17.764], [3.611, 3.785, 16.217], [9.061, 3.086, 10.763], [5.35, 8.466, 16.362], [-0.066, 9.324, 14.092], [8.779, 2.625, 12.697], [3.897, 10.139, 16.206], [-0.176, 0.793, 15.913], [2.867, 6.834, 19.687], [7.844, 9.075, 15.204], [0.129, 8.246, 16.313]]}, "run_times": ["melt and quench of 2 cells with the learned potential PET-MAD, 64 runs (164 atoms): 1,983 to 5,738 s each on 4 vCPUs (AMD EPYC, Intel Xeon).", "r²SCAN relaxation, 128 runs (164 atoms): 97 to 1,461 s each on 16 vCPUs (AMD EPYC, Intel Xeon).", "HSE06 single point, 4 runs (164 atoms): 412 to 609 s each on 16 vCPUs (AMD EPYC)."]}